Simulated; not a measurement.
{"formula": "Ag3GeP7", "space_group": "P2_1/m", "property": "electric field gradients and quadrupole couplings", "method": {"name": "r²SCAN", "program": "dft", "known_error": "In our tests on 74 crystals, 83 quadrupole couplings of various elements lay typically 10% from the measured ones, and within 25% four times in five, though small ones can be far off."}, "notes": ["The gradients are for atoms at rest. Vzz is the tensor's principal value of largest size. A coupling is the size of eQVzz/h, for the isotope's tabulated quadrupole moment Q (Stone, IAEA, INDC(NDS)-0833, 2021). A site's number counts its element's sites in the structure's order."], "caution": "The crystal's structure or ground state is in some doubt; see the notes after the results.", "values": {"sites": {"Ag1": {"Vzz_1e21_V_per_m2": -4.99, "asymmetry": 0.4}, "Ag2": {"Vzz_1e21_V_per_m2": 5.77, "asymmetry": 0.69}, "Ge": {"Vzz_1e21_V_per_m2": -6.6, "asymmetry": 0.72, "Vzz_axis": "at 49° to its shortest bond (to P)", "isotope": "73Ge", "quadrupole_coupling_size_MHz": 31.3, "highest_NQR_line_MHz": 4.98}, "P1": {"Vzz_1e21_V_per_m2": -6.84, "asymmetry": 0.73}, "P2": {"Vzz_1e21_V_per_m2": -6.99, "asymmetry": 0.29}, "P3": {"Vzz_1e21_V_per_m2": -6.34, "asymmetry": 0.38}, "P4": {"Vzz_1e21_V_per_m2": -9.48, "asymmetry": 0.7}}}, "structure": {"cell": {"a": 6.26, "b": 11.015, "c": 6.412, "beta": 107.21}, "sites": [["Ag", "2e", 0.0788, 0.25, 0.3205], ["Ag", "4f", 0.3053, 0.6101, 0.6877], ["Ge", "2e", 0.6939, 0.25, 0.9498], ["P", "2e", 0.2939, 0.25, 0.7308], ["P", "4f", 0.1701, 0.0814, 0.8396], ["P", "4f", 0.1969, 0.5993, 0.279], ["P", "4f", 0.2811, 0.0834, 0.1962]], "relaxed_in": "r²SCAN", "starting_structure": "a guess, made by putting other elements into another crystal's structure, and relaxing or resizing it with learned potentials"}, "ground_state": {"method": "r²SCAN", "program": "dft", "energy_above_hull_meV_per_atom": 0, "magnetic_order": "none"}, "notes_on_the_results": {"notes": ["By Löwdin's projections, Ge's p orbital along the axis of Vzz holds 1.03 electrons, and the two across it 0.82 each on average. These counts move charge from anions to cations, so they compare only between sites with like neighbours, and to about 0.03 electron. In our tests such counts followed large changes of a gradient, but not always those of about 10%.", "The remaining notes are on the crystal's structure and ground state.", "In r²SCAN, a gap as narrow as this crystal's is often half the real one, or less."]}, "run_times": {"this_property": ["r²SCAN single point with electric field gradients (22 atoms, 108 k-points): 12 s on 16 vCPUs (AMD EPYC).", "r²SCAN single point (22 atoms, 108 k-points): 18 s on 16 vCPUs (AMD EPYC).", "Together these used 8.0 vCPU-minutes."]}}